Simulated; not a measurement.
{"formula": "Y3HfAl8", "space_group": "P3m1", "property": "relaxed structure and formation energy", "method": {"name": "r²SCAN", "program": "dft", "known_error": "On alloys and other crystals with few anions or none in our tests, it missed measured formation enthalpies by 0.05 eV per atom and volumes by 1.5% on average. Its competing phases and elements may have used any of our builds. Put on one zero, their energies agreed within 0.13 meV per atom in nine of ten, but about one magnetic run in fifty ended in another state."}, "notes": ["A learned potential took the relaxation's first steps, and DFT finished it. No distortion of lower symmetry was looked for, except any that an order of spins or orbitals brings, so the crystal may be unstable against one.", "The values with spin–orbit coupling rest on a further run, with no atom moved. All the others leave it out.", "The hull is built from a list of measured and predicted phases of these elements, in the same method. Most of those were relaxed by a learned potential and then loosely by DFT, which in a few left the potential's cell as it was.", "In our tests the cohesive energies of 22 transition metals missed by 0.4 eV per atom on average, and a compound carries its elements' errors in proportion.", "The states at the Fermi level are averaged over about 0.1 eV.", "A label such as Y1 counts that element's sites, in the structure's order.", "The formation energy is relative to hcp Y (ferromagnetic in r²SCAN, unlike the real metal; the moments lower that metal by about 40 meV per Y atom), hcp Hf and fcc Al.", "Our list of phases has no other structure of this formula, so none was compared."], "values": {"formation_energy_eV_per_atom": -0.526, "energy_above_hull_meV_per_atom": 38, "cohesive_energy_eV_per_atom": 4.48, "band_gap_eV": 0.0, "states_at_fermi_level_per_eV_per_atom": 0.43, "unenhanced_sommerfeld_coefficient_mJ_per_K2_per_mol_of_atoms": 1.03, "density_g_per_cm3": 4.72, "volume_Å3_per_atom": 19.38, "magnetic_order": "none", "formation_energy_with_spin_orbit_eV_per_atom": -0.525, "band_gap_with_spin_orbit_eV": 0.0, "states_at_fermi_level_with_spin_orbit_per_eV_per_atom": 0.43, "dimensions_of_bonding": 3, "is_polar": true, "nearest_neighbours_Å": {"Al–Al": 2.66, "Hf–Al": 3.15, "Y–Al": 3.17}, "neighbours": {"Y1": "12 Al (6 at 3.17, 3 at 3.18 and 3 at 3.20 Å), 1 Y at 3.33 Å and 3 Hf at 3.36 Å", "Y2": "12 Al (9 at 3.21 and 3 at 3.33 Å) and 4 Y (1 at 3.33 and 3 at 3.38 Å)", "Y3": "12 Al (3 at 3.20, 6 at 3.21 and 3 at 3.33 Å), 1 Hf at 3.28 Å and 3 Y at 3.38 Å", "Hf": "12 Al (6 at 3.15, 3 at 3.20 and 3 at 3.22 Å) and 4 Y (1 at 3.28 and 3 at 3.36 Å)", "Al1": "6 Al (3 at 2.81 and 3 at 2.84 Å) and 6 Y (3 at 3.20 and 3 at 3.21 Å) [icosahedron]", "Al2": "6 Al (3 at 2.72 and 3 at 2.74 Å), 3 Y at 3.20 Å and 3 Hf at 3.20 Å [icosahedron]", "Al3": "6 Al at 2.66 to 2.84 Å, 5 Y (2 at 3.17, 2 at 3.21 and 1 at 3.33 Å) and 1 Hf at 3.22 Å [icosahedron]", "Al4": "6 Al at 2.67 to 2.81 Å, 2 Hf at 3.15 Å and 4 Y (1 at 3.18, 2 at 3.21 and 1 at 3.33 Å) [icosahedron]"}, "lowest_mixture_of_other_formulas": [{"formula": "YAl2", "space_group": "Fd-3m", "share_of_atoms": 0.75, "formation_energy_eV_per_atom": -0.581, "structure_is_from": "the Materials Project"}, {"formula": "HfAl2", "space_group": "P6_3/mmc", "share_of_atoms": 0.25, "formation_energy_eV_per_atom": -0.512, "structure_is_from": "the Materials Project"}], "energy_above_that_mixture_meV_per_atom": 38}, "structure": {"cell": {"a": 5.441, "c": 9.071}, "sites": [["Y", "1a", 0, 0, 0], ["Y", "1a", 0, 0, 0.3674], ["Y", "1b", "1/3", "2/3", 0.5055], ["Hf", "1b", "1/3", "2/3", 0.8676], ["Al", "1c", "2/3", "1/3", 0.4376], ["Al", "1c", "2/3", "1/3", 0.935], ["Al", "3d", 0.4961, 0.5039, 0.1795], ["Al", "3d", 0.8365, 0.1635, 0.6927]], "relaxed_in": "r²SCAN", "before_relaxation": {"source": "a calculated one from the Alexandria database", "space_group": "P3m1", "cell": {"a": 5.461, "c": 9.09}, "sites": [["Y", "1a", 0, 0, 0], ["Y", "1a", 0, 0, 0.3673], ["Y", "1b", "1/3", "2/3", 0.5062], ["Hf", "1b", "1/3", "2/3", 0.868], ["Al", "1c", "2/3", "1/3", 0.4377], ["Al", "1c", "2/3", "1/3", 0.9354], ["Al", "3d", 0.4957, 0.5043, 0.1799], ["Al", "3d", 0.837, 0.163, 0.6928]]}}, "notes_on_the_results": {"notes": ["No lower state came from starting with parallel or opposed spins."]}, "run_times": {"relaxation_and_ground_state": ["The learned potential PET-MAD, first guess at the structure, which DFT may not use (12 atoms): 12 s on 4 vCPUs (AMD EPYC).", "r²SCAN single point, 7 runs (12 atoms): from 9 s (196 k-points, light settings) to 40 s (450 k-points) on 4 vCPUs, summing to 2.4 min.", "r²SCAN single point, 3 runs (24 atoms, spin-polarised, light settings): from 12 s (98 k-points) to 24 s (96 k-points) on 16 vCPUs (AMD EPYC), summing to 55 s.", "r²SCAN relaxation, 2 runs (12 atoms, 5 steps): 10 s (196 k-points) and 10 s (450 k-points) on 16 vCPUs (AMD EPYC).", "r²SCAN single point with band energies (12 atoms, 243 k-points, bands at 139 k-points): 9 s on 16 vCPUs (AMD EPYC).", "r²SCAN single point with density of states (12 atoms, 108 k-points, 864-point k-mesh for the density of states): 6 s on 16 vCPUs (AMD EPYC).", "r²SCAN+SOC single point with density of states (12 atoms, 108 k-points, 864-point k-mesh for the density of states): 18 s on 16 vCPUs (AMD EPYC).", "Together these used 39 vCPU-minutes."]}}